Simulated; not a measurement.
{"formula": "CaNi4Sn2", "space_group": "I4/mcm", "property": "dilute substitutional solute", "of": {"solute": "Mn"}, "method": {"name": "r²SCAN supercell, relaxed in a fixed cell and corrected for its strain", "program": "dft", "known_error": "In pure non-magnetic metals, plain r²SCAN missed 22 measured heats of solution by 0.13 eV on average and up to 0.5, 32 changes of volume by 0.6 Å³ and up to 3.8, with transition metals' the worst, and 18 bindings with a vacancy by 0.07 eV and up to 0.2, and all three heats at saturation were 0.3 to 0.7 eV too high; no compound was checked."}, "notes": ["One atom of Mn took the place of one of Sn or Ni or Ca in a supercell of 56 atoms that repeats every 10.8 Å, and the atoms were relaxed in the fixed cell. Each of three unlike sites was calculated.", "The values leave out spin–orbit coupling."], "structure": {"cell": {"a": 7.652, "c": 7.774}, "sites": [["Ca", "4a", 0, 0, 0.25], ["Ni", "16l", 0.1388, 0.6388, 0.1645], ["Sn", "8h", 0.341, 0.841, 0]], "relaxed_in": "r²SCAN", "starting_structure": "a calculated one from the Materials Project"}, "values": {"replaces": "Sn", "heat_of_solution_from_its_element_eV": 0.08, "chemical_potential_of_the_replaced_atom_for_that_heat_from_its_element_eV": -0.72, "replaces_at_saturation": "Ni", "heat_of_solution_at_saturation_eV": 0.7, "change_of_volume_Å3_per_solute_atom": -6.1, "solute_moment_μB": 3.8}, "ground_state": {"method": "r²SCAN", "program": "dft", "energy_above_hull_meV_per_atom": 0, "magnetic_order": "none"}, "notes_on_the_results": {"notes": ["Its heat of solution on Sn is 0.08 eV, counted from antiferromagnetic δ-Mn (space group Im-3m, lower in r²SCAN than its usual form). That is for the growth of the host that favours the solute most, with a chemical potential, counted from the element at 0 K, of −0.72 eV for Sn, in equilibrium with elemental Ni and solid CaSn from the Materials Project. The heat would be 0.10 eV on Ni and 0.75 eV on Ca, in the growth that favours each. So those differences needn't be site preferences. The Mn prefers the site of Sn to that of Ni by 0.09 eV where the host is grown poorest in Sn, the site of Ni to that of Sn by 0.26 eV where it is poorest in Ni, and the site of Ni to that of Sn by 0.09 eV where it is poorest in Ca. At saturation the heat on Ni is 0.70 eV, with chemical potentials, counted from the elements at 0 K, of −0.60 eV for Mn and −0.07 eV for Ni, in equilibrium with solid Ni₃Sn₂ from the Materials Project, solid CaSn from the Materials Project and solid MnNi₃ from the Materials Project. The higher the heat at saturation, the less dissolves.", "With the Mn on Sn, relaxing moves the nearest atoms: 8 Ni by between 0.25 Å inwards and 0.08 Å outwards. The Mn ends 0.24 Å off the site, and as nearest neighbours has 8 Ni at 2.48 to 2.56 Å. By the cell's stress and the host's bulk modulus, each atom of Mn would shrink the crystal by 6.1 Å³, or 38% of a mean atom's volume. For the fixed cell's strain, 0.01 eV has been taken off its energy there. The Mn has a moment of 3.75 μB. A real solute's may fluctuate or be screened, which this calculation can't show, and its size and heat depend on it. The cell has a net moment of 4.36 μB, along the solute's. The host's largest moments, up to 0.11 μB, are on 4 Ni at 2.6 Å from the solute's site.", "On Ni the Mn would change the volume by +6.6 Å³, has a moment of 3.61 μB, and has 5 Ni at 2.45 to 2.77 Å and 4 Sn at 2.69 to 2.73 Å. On Ca it would change the volume by −6.9 Å³, has a moment of 4.48 μB, and has 8 Ni at 2.92 Å and 8 Sn at 3.48 Å.", "No site between the atoms was calculated. Each cell was relaxed again after the Mn had been pushed 0.3 Å off its place, so that no symmetry could hold it. That gained no more than 0.02 eV. A lower form may still have been missed. Zero-point motion and the entropy of vibrations are left out."]}, "run_times": {"this_property": ["Choice of a supercell: 2 s on 16 vCPUs (AMD EPYC).", "r²SCAN single point, 11 runs: from 25 s (56 atoms, 16 k-points, spin-polarised) to 8.6 min (56 atoms, 200 k-points, spin-polarised) on 16 vCPUs (AMD EPYC), summing to 33 min.", "r²SCAN relaxation in a fixed cell, 12 runs (56 atoms, 16 k-points): from 27 s (4 steps) to 3.3 min (spin-polarised, 6 steps) on 16 vCPUs, summing to 18 min.", "Together these used 14 vCPU-hours.", "Its runs, timed or not, include those on the perfect crystal, but not any shared ones behind its elements' energies and its competing phases."]}}